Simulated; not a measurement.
{"formula": "Cu3AsO4", "space_group": "I-42m", "property": "shifts of the vibrations at Γ with pressure", "method": {"name": "harmonic modes at Γ, from force constants by perturbation theory in r²SCAN, in cells with 2% less and more volume, with the shape and atoms relaxed", "program": "The DFT code, with our own scripts for the modes and their slopes", "known_error": "In our only test on a metal, Sb, the slope was nearly twice the measured one, while in 14 insulators without moments, half of 62 measured slopes, all under 10 cm⁻¹ per GPa, were met within 0.4."}, "notes": ["A Grüneisen parameter is −d ln ν/d ln V, and a slope is that times the frequency over the bulk modulus, both at zero pressure and 0 K.", "A line whose frequency is imaginary or zero is given no shift.", "In our tests, two codes' Grüneisen parameters differed by up to 0.15 for lines above 170 cm⁻¹, and mostly by up to 0.4 for those from 90 to 150, and none under 90 was compared. For a line near 90 cm⁻¹ that pressure softens fast, they were −5.9 and −4.4.", "A negative frequency is an imaginary one.", "The k-points can move a metal's low modes far: in our tests a denser mesh raised one by half in one metal, and made a large imaginary one real in another.", "The remaining notes are on the crystal's structure and ground state.", "r²SCAN binds monovalent Cu in oxides too weakly against divalent Cu and the metal, by about 0.1 eV for each Cu atom in our test against measurement. So it makes Cu₂O unstable against CuO and Cu, though the real one is stable.", "r²SCAN puts Cu's and Ag's filled d levels too high, so such a compound's gap is typically 0.8 to 1.5 eV too narrow, and can close."], "caution": "Some of these results are doubtful; see the notes after them.", "values": {"highest_mode_slope_cm-1_per_GPa": null, "highest_mode_gruneisen_parameter": null, "least_gruneisen_parameter_of_modes_from_50_cm-1": null, "modes": [{"frequency_cm-1": -98, "symmetry": "B2", "allowed_in": "Raman and infrared", "gruneisen_parameter": null, "slope_cm-1_per_GPa": null, "kinetic_energy_and_motion": "Cu 80%"}, {"frequency_cm-1": -64, "symmetry": "E", "allowed_in": "Raman and infrared", "gruneisen_parameter": null, "slope_cm-1_per_GPa": null, "kinetic_energy_and_motion": "Cu 86%"}, {"frequency_cm-1": -49, "symmetry": "E", "allowed_in": "Raman and infrared", "gruneisen_parameter": null, "slope_cm-1_per_GPa": null, "kinetic_energy_and_motion": "Cu 79%, As 15%"}, {"frequency_cm-1": 82, "symmetry": "B1", "allowed_in": "Raman", "gruneisen_parameter": null, "slope_cm-1_per_GPa": null, "kinetic_energy_and_motion": "Cu 95%"}, {"frequency_cm-1": 139, "symmetry": "E", "allowed_in": "Raman and infrared", "gruneisen_parameter": null, "slope_cm-1_per_GPa": null, "kinetic_energy_and_motion": "Cu 61%, O 25%"}, {"frequency_cm-1": 175, "symmetry": "B2", "allowed_in": "Raman and infrared", "gruneisen_parameter": null, "slope_cm-1_per_GPa": null, "kinetic_energy_and_motion": "Cu 62%, O 19%, As 19%"}, {"frequency_cm-1": 288, "symmetry": "E", "allowed_in": "Raman and infrared", "gruneisen_parameter": null, "slope_cm-1_per_GPa": null, "kinetic_energy_and_motion": "O 85%; turns AsO₄ groups"}, {"frequency_cm-1": 315, "symmetry": "B2", "allowed_in": "Raman and infrared", "gruneisen_parameter": null, "slope_cm-1_per_GPa": null, "kinetic_energy_and_motion": "O 77%, As 23%; bends AsO₄ groups"}, {"frequency_cm-1": 320, "symmetry": "A2", "allowed_in": "neither Raman nor infrared", "gruneisen_parameter": null, "slope_cm-1_per_GPa": null, "kinetic_energy_and_motion": "O 100%; turns AsO₄ groups"}, {"frequency_cm-1": 325, "symmetry": "E", "allowed_in": "Raman and infrared", "gruneisen_parameter": null, "slope_cm-1_per_GPa": null, "kinetic_energy_and_motion": "O 76%, As 20%; bends AsO₄ groups"}, {"frequency_cm-1": 386, "symmetry": "A1", "allowed_in": "Raman", "gruneisen_parameter": null, "slope_cm-1_per_GPa": null, "kinetic_energy_and_motion": "O 100%; bends AsO₄ groups"}, {"frequency_cm-1": 393, "symmetry": "B1", "allowed_in": "Raman", "gruneisen_parameter": null, "slope_cm-1_per_GPa": null, "kinetic_energy_and_motion": "O 95%; bends AsO₄ groups"}, {"frequency_cm-1": 635, "symmetry": "A1", "allowed_in": "Raman", "gruneisen_parameter": null, "slope_cm-1_per_GPa": null, "kinetic_energy_and_motion": "O 100%; stretches As–O symmetrically"}, {"frequency_cm-1": 695, "symmetry": "E", "allowed_in": "Raman and infrared", "gruneisen_parameter": null, "slope_cm-1_per_GPa": null, "kinetic_energy_and_motion": "O 78%, As 22%; stretches As–O antisymmetrically"}, {"frequency_cm-1": 702, "symmetry": "B2", "allowed_in": "Raman and infrared", "gruneisen_parameter": null, "slope_cm-1_per_GPa": null, "kinetic_energy_and_motion": "O 78%, As 22%; stretches As–O antisymmetrically"}], "bulk_modulus_GPa": 116, "percent_change_of_axes_for_1_percent_of_volume": {"a": 0.34, "c": 0.32}}, "structure": {"cell": {"a": 4.576, "c": 9.147}, "sites": [["Cu", "2a", 0, 0, 0], ["Cu", "4d", 0, 0.5, 0.25], ["As", "2b", 0, 0, 0.5], ["O", "8i", 0.2169, 0.2169, 0.3911]], "relaxed_in": "r²SCAN", "starting_structure": "a calculated one from the Open Quantum Materials Database"}, "ground_state": {"method": "r²SCAN", "program": "dft", "energy_above_hull_meV_per_atom": 157, "magnetic_order": "none"}, "notes_on_the_results": {"notes": ["If it's really a metal, free electrons largely hide the infrared lines.", "An imaginary frequency means that in r²SCAN the crystal would distort along that vibration. Moving the atoms along the vibration at 98i cm⁻¹ would lower the space group to Fmm2.", "No shift counts as a value, since the structure is unstable as calculated.", "Its harmonic spectrum, by frozen waves, has a mode of 95i cm⁻¹ at Γ, so the crystal may distort at 0 K, and all of this is for the undistorted structure."]}, "run_times": {"this_property": ["r²SCAN relaxation in a fixed cell, 5 runs (8 atoms, 972 k-points): from 6 s (2 steps) to 22 s (3 steps) on 16 vCPUs, summing to 75 s.", "r²SCAN DFPT Γ-point phonons with their ground state, 3 runs (8 atoms, 972 k-points): 6.3 to 14 min each on 16 vCPUs, summing to 31 min.", "Together these used 8.5 vCPU-hours."]}}